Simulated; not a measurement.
{"formula": "AgCrSe2", "space_group": "P-3m1", "property": "band gap", "method": {"name": "HSE06, without phonons or spin–orbit coupling", "program": "dft", "known_error": "In our tests on 44 magnetic insulators of 3d metals, HSE06 missed the measured gap, mostly an edge of absorption, by 0.7 eV on average, and was usually too wide."}, "notes": ["The least direct gap is taken within one spin.", "HSE06's band edges were sought on its k-mesh, at points where the ground state's bands lie at or near their edges, and where its own levels pointed to a narrower gap. So a place that symmetry doesn't fix is usually taken from those bands, and is only rough.", "HSE06 can open a false gap in a magnetic chalcogenide, pnictide or intermetallic compound of V, Cr, Fe, Co or Ni that is really a metal, or make a real gap far too wide: in one of our tests three times the measured one.", "Coordinates of k are in the reciprocal axes of the conventional cell.", "The remaining notes are on the crystal's structure and ground state.", "The crystal lies 15 meV per atom above another structure of this formula, a measured one (COD 9012117) in space group R3m.", "r²SCAN can choose the wrong magnetic order, or give one to a crystal that really has none."], "caution": "The crystal's structure or ground state is in some doubt; see the notes after the results.", "values": {"band_gap_eV": 0.59, "gap_type": "indirect", "valence_top_at": "A", "conduction_bottom_at": "near k = (0.28, 0, 0.35)", "least_direct_gap_eV": 1.01, "least_direct_gap_at": "near k = (0.27, 0, 0.24)"}, "measured": ["Measured on AgCrSe2 (ordered layered phase, R3m): band gap 0.5 eV (single crystal, optical conductivity from reflectivity).", "Measured on CrAgSe2 (R3m): smallest direct gap 0.84 eV (film, 100 nm, optical absorption edge)."], "structure": {"cell": {"a": 3.749, "c": 6.522}, "sites": [["Ag", "1a", 0, 0, 0], ["Cr", "1b", 0, 0, 0.5], ["Se", "2d", "1/3", "2/3", 0.2879]], "relaxed_in": "r²SCAN", "starting_structure": "a calculated one from the Open Quantum Materials Database"}, "ground_state": {"method": "r²SCAN", "program": "dft", "energy_above_hull_meV_per_atom": 15, "band_gap_eV": 0.3, "magnetic_order": "ferromagnetic"}, "notes_on_the_results": {"notes": ["Both edges belong to the majority spin.", "The remaining notes are on the crystal's structure and ground state.", "The gap depends on the magnetic order: on the k-points of the final runs in r²SCAN, an order with opposed spins at +2.5 meV per Cr has a gap about 0.3 eV wider than the given order's.", "Calculated moments can open a gap as narrow as this crystal's in one that is really a metal, as r²SCAN's do in TaSe₂, though a real gap may also be wider."]}, "run_times": {"this_property": ["HSE06 single point with band energies, 2 runs (4 atoms, 144 k-points, bands at 4 k-points, spin-polarised): 24 to 29 s each on 16 vCPUs (Intel Xeon).", "PBEsol+U single point, 6 runs (4 atoms, 36 k-points, spin-polarised): 5 to 7 s each on 4 vCPUs (Intel Xeon), summing to 35 s.", "PBEsol+U search for the lowest filling of the orbitals (4 atoms, 36 k-points, spin-polarised, light settings): 4 s on 4 vCPUs (Intel Xeon).", "Together these used 17 vCPU-minutes."]}}